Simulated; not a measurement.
{"formula": "Fe2B2O5", "space_group": "P-1", "property": "quasiparticle band gap", "method": {"name": "G₀W₀ from r²SCAN, without phonons or spin–orbit coupling, but for the values that name the coupling", "program": "VASP 6.6.1", "known_error": "In our tests on 16 magnetic insulators of 3d metals, G₀W₀ from r²SCAN missed the measured gap, mostly an optical one, by 0.35 eV on average and by 1.1 at worst, and was usually too narrow."}, "notes": ["The d orbitals of Fe are filled as in the ground state, but neither r²SCAN nor G₀W₀ has a U.", "Whether the gap is direct is judged in the zone of the magnetic cell, which is twice as large as the crystal's primitive cell and folds its bands.", "Excitations within a partly filled d shell can absorb light far below this gap.", "VASP gives the quasiparticle levels, in the ground state's magnetic order, and our own scripts extrapolate them in k-points and basis and interpolate them between k-points.", "The remaining notes are on the crystal's structure and ground state.", "r²SCAN+U can choose the wrong magnetic order, or give one to a crystal that really has none."], "caution": "Some of these results are doubtful; see the notes after them.", "values": {"band_gap_eV": 2.9, "gap_type": "direct, or nearly so", "least_direct_gap_eV": 2.9, "numerical_error_eV": 0.18, "band_gap_with_spin_orbit_eV": 2.9, "band_gap_in_r²SCAN_eV": 0.82, "quasiparticle_weight_at_valence_top": 0.64, "quasiparticle_weight_at_conduction_bottom": 0.66}, "measured": ["Measured: band gap 3.6 eV (absorption edge from diffuse reflectance)."], "structure": {"cell": {"a": 3.265, "b": 6.134, "c": 9.395, "alpha": 104.11, "beta": 90.67, "gamma": 91.83}, "sites": [["Fe", "2i", 0.2373, 0.3636, 0.101], ["Fe", "2i", 0.2652, 0.7908, 0.6373], ["B", "2i", 0.3038, 0.3204, 0.6454], ["B", "2i", 0.3349, 0.8748, 0.1692], ["O", "2i", 0.2139, 0.0866, 0.1792], ["O", "2i", 0.2355, 0.2728, 0.4994], ["O", "2i", 0.2556, 0.5255, 0.7387], ["O", "2i", 0.262, 0.6904, 0.0571], ["O", "2i", 0.4408, 0.1419, 0.7032]], "relaxed_in": "r²SCAN+U (U = 2.5 eV on Fe)", "starting_structure": "a calculated one from the Materials Project"}, "ground_state": {"method": "r²SCAN+U", "program": "our DFT code", "energy_above_hull_meV_per_atom": 8, "band_gap_eV": 2.87, "magnetic_order": "antiferromagnetic"}, "notes_on_the_results": {"notes": ["Other k-points, in another valley or along a flat band, lie so near an edge in energy that whether the gap is direct is too close to tell.", "In r²SCAN+U the conduction-band bottom lies elsewhere.", "By their charge within the atoms' spheres, the states at the top are 86% Fe d, and those at the bottom 79% Fe d. In these runs r²SCAN's own gap is 0.82 eV. The electrons' permittivity ε∞, in the RPA on r²SCAN's orbitals, is 3.6 on the finest mesh. The quasiparticles' weights Z are 0.64 at the top and 0.66 at the bottom.", "Convergence: meshes of 3 and 16 k-points, with the screening and the empty bands cut off at 100 eV, put the two edge states 3.16 eV apart. Extrapolating the mesh changes that by 0.00 eV, and extrapolating the basis by −0.26 eV. These steps are numerical, and only their sum is G₀W₀'s gap. The basis's effect was found on a coarse mesh, in the chemical cell with parallel spins, with cutoffs of up to 320 eV, and carried to these states by a fit on their orbitals. The gap's numerical error is about ±0.18 eV, mostly from the basis.", "With spin–orbit coupling and the spins along c, the gap is 2.90 eV. The shifts are those of like states in self-consistent r²SCAN+U, at the edges' k-points and others near them in energy. That run has a U of 4 eV, starts from the collinear filling of the d orbitals, and tries no other.", "The remaining notes are on the crystal's structure and ground state.", "The lowest calculated mixture of competing phases rests on the fitted energy of Fe, with which that metal's compounds are usually off by 0.1 eV for each of its atoms, and seldom by over 0.3. Alloys and other metal-rich compounds of Fe are left out in r²SCAN+U, and one of them might lower the mixture."]}, "run_times": {"this_property": ["Our DFT code, r²SCAN+U single point with band energies (36 atoms, 120 k-points, bands at 5 k-points, spin-polarised): 45 s on 16 vCPUs (Intel Xeon)."]}}